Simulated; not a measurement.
{"formula": "Hf2RhAu", "space_group": "P4/mmm", "property": "electric field gradients and quadrupole couplings", "method": {"name": "r²SCAN", "program": "dft", "known_error": "These runs use's own PAW data, which differ from the ground state's."}, "notes": ["The gradients are for atoms at rest. Vzz is the tensor's principal value of largest size. A coupling is the size of eQVzz/h, for the isotope's tabulated quadrupole moment Q (Stone, IAEA, INDC(NDS)-0833, 2021).", "Spin–orbit coupling is left out, which can move the gradients at and beside Hf and Au. In our tests it moved some heavy elements' by next to nothing, and Bi's in Bi₂Se₃ by over half."], "caution": "Some of these results are doubtful; see the notes after them.", "structure": {"cell": {"a": 3.22, "c": 7.061}, "sites": [["Hf", "2g", 0, 0, 0.2339], ["Rh", "1c", 0.5, 0.5, 0], ["Au", "1d", 0.5, 0.5, 0.5]], "relaxed_in": "r²SCAN", "starting_structure": "a calculated one from the Alexandria database"}, "values": {"sites": {"Hf": {"Vzz_1e21_V_per_m2": 0.88, "asymmetry": 0.0, "isotope": "177Hf", "quadrupole_coupling_size_MHz": 71.8, "highest_NQR_line_MHz": 15.4}, "Rh": {"Vzz_1e21_V_per_m2": -0.42, "asymmetry": 0.0}, "Au": {"Vzz_1e21_V_per_m2": -2.6, "asymmetry": 0.0, "Vzz_axis": "along c", "isotope": "197Au", "quadrupole_coupling_size_MHz": 34.4, "highest_NQR_line_MHz": 17.2}}}, "ground_state": {"method": "r²SCAN", "program": "dft", "energy_above_hull_meV_per_atom": 120, "magnetic_order": "none"}, "notes_on_the_results": {"notes": ["By Löwdin's projections in the DFT code, Au's d orbitals hold 9.51 electrons, and dxy + dx²−y² − (dxz + dyz)/2 − dz² is +0.02, with z along the axis of Vzz. These counts move charge from anions to cations, so they compare only between sites with like neighbours, and to about 0.03 electron. A positive imbalance makes Vzz more positive, but uneven p orbitals, which aren't counted, often outweigh it.", "The gradient at Au is less sure than the known error says. Those of linear gold(I) were 11 to 38% too small, and those of square-planar gold(III) up to 1.9 mm/s off, most of all where the measured one is near zero.", "At Hf and Rh, a coarser mesh of k-points may change the gradient by up to a quarter, or by 0.04 × 10²¹ V/m² where it is small.", "The remaining notes are on the crystal's structure and ground state.", "The crystal lies 120 meV per atom above another structure of this formula, one built by analogy with a form of Hf₂RhPd, in space group C2/m."]}, "run_times": {"this_property": ["r²SCAN single point with electric field gradients (4 atoms, 13,750 k-points): 3.9 min on 4 vCPUs (Intel Xeon).", "r²SCAN single point with electric field gradients on a coarser k-mesh as a check (4 atoms, 5,184 k-points): 1.9 min on 4 vCPUs (Intel Xeon).", "r²SCAN single point (4 atoms, 2,890 k-points): 56 s on 4 vCPUs (Intel Xeon).", "Together these used 27 vCPU-minutes."]}}